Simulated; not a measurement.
{"formula": "SeO2", "space_group": "Pmc2_1", "property": "point defect", "of": {"defect": "O vacancy", "site": ["O", "2a", 0, 0.2679, 0.205]}, "method": {"name": "r²SCAN+rVV10 supercell at one k-point, searched from several starting structures in PBEsol, corrected for its size, and set against HSE06's band edges", "program": "VASP 6.6.1, with our DFT code for the band edges and the permittivity, and pydefect 0.10.1 for the correction", "known_error": "Seven anion vacancies' levels were 0.6 eV from measured ones on average; formation energies were 0.5 eV off for Schottky and Frenkel pairs, nearly all in halides, and a like calculation of neutral oxygen vacancies was 0.8 eV off."}, "notes": ["Charges from +2 to −4 were calculated, in a supercell of 72 atoms whose images lie 10.0 Å apart. There, at one mean-value k-point, away from Γ, VASP relaxed 16 defect structures with PBEsol, and then, with r²SCAN+rVV10, the best at each charge that the defect held. A relaxation stops, often at its first step in the second functional, once it is predicted to gain under 4 meV more in the first or 8 meV in the second, and that gain is counted. One that runs out of steps may have up to 50 meV left. The size correction (after Kumagai and Oba) uses a static permittivity of 5.9 to 17.6 by axis. Of three sites it is on the one that is lowest at a charge of +2, by 0.14 and 0.73 eV in PBEsol. Its other charges were started only there, and on another site its levels may differ.", "Only the nearest neighbours are listed, so longer bonds may be left out.", "The remaining notes are on the crystal's structure and ground state.", "The gap in r²SCAN+rVV10 is typically 20 to 30% too narrow, by our tests."], "caution": "Some of these results are doubtful; see the notes after them.", "values": {"stable_charges": null, "transition_levels": null, "formation_energy_with_fermi_level_at_valence_band_top_eV": null, "formation_energy_with_fermi_level_in_mid_gap_eV": null}, "structure": {"cell": {"a": 5.082, "b": 4.487, "c": 7.329}, "sites": [["Se", "2a", 0, 0.1265, 0], ["Se", "2b", 0.5, 0.2542, 0.3788], ["O", "2a", 0, 0.2679, 0.205], ["O", "2b", 0.5, 0.3906, 0.9222], ["O", "4c", 0.2506, 0.1493, 0.5427]], "relaxed_in": "r²SCAN+rVV10", "starting_structure": "a calculated one from the Materials Project"}, "ground_state": {"method": "r²SCAN+rVV10", "program": "our DFT code", "energy_above_hull_meV_per_atom": 0, "magnetic_order": "none"}, "notes_on_the_results": {"notes": ["The band edges are HSE06's, by our DFT code, 5.2 eV apart. Aligned by the mean electrostatic potential, HSE06's valence-band top lies 0.62 eV below r²SCAN+rVV10's, and its conduction-band bottom 0.45 eV above r²SCAN+rVV10's, whose gap is 4.13 eV with the supercell's settings. Unless it is said below, a deep level stays put while those edges move, so its depth changes by that edge's shift.", "The defect's levels aren't settled, since at a charge of −3 and −4 the whole cell rearranged. Started from the same rearrangement, the perfect supercell falls by 0.13 eV in PBEsol, so at the search's rough settings the crystal itself isn't stable.", "The study goes on without counting those runs of the defect, so none of the numbers below is settled. That leaves no calculated state at a charge of −3 and −4, though one there may be stable. It may lie far lower, so any formation energy below may be far too high, and any charge beyond those that were calculated is a guess. As the Fermi level rises through the gap, the defect's charge goes from +2 to 0, then −2. (+2/0) lies 2.02 eV above the valence-band top and 3.17 eV below the conduction-band bottom. It takes more than one electron at once (negative U), and there the charge +1 lies 0.18 eV higher. (0/−2) lies 3.30 eV above the valence-band top and 1.89 eV below the conduction-band bottom. It takes more than one electron at once (negative U), and there the charge −1 lies 0.50 eV higher.", "At a charge of +2, one Se atom nearby moves 1.0 Å away from the site, and then has 3 O at 1.75 Å, while one other Se atom moves 0.5 Å. At a charge of 0, its nearest Se (at first 1.63 Å away) moves about 0.15 Å inwards. At a charge of −2, one O atom nearby moves 1.0 Å away from the site, and then has 1 Se at 1.65 Å, while one other O atom moves 0.8 Å towards the site.", "Formation energy, not settled: 0.92 eV with the Fermi level in mid-gap (−3.13 eV at the valence-band top and −2.87 eV at the conduction-band bottom), under the conditions of growth that favour the defect most, with a chemical potential, counted from the element at 0 K, of −1.12 eV for O, in equilibrium with elemental Se. Under the conditions that favour it least, it costs 0.02 eV more. Where the energy is below zero, the defect would form until it had moved the Fermi level.", "At a charge of +2 the defect can capture an electron from the conduction-band bottom, which frees 2.99 eV. Its luminescence isn't settled, since its levels aren't, so these numbers are only for information. The atoms then move, by 11.0 amu^½ Å in mass-weighted distance, and give 2.01 eV to phonons, so the emission peaks at 0.98 eV. Of that relaxation, 0.15 eV is the correction for the cell's size, mostly for the ions' polarisation beyond it. The motion and its forces are only those within the cell. By the forces that set off that motion, the phonons' mean energy is 29 meV, and so the Huang–Rhys factor is 70. That makes the band 0.57 eV wide at half its height in the cold, and 0.80 eV at 300 K. The two states' parabolas cross 0.12 eV up, which is the classical barrier to capture without light. Any error in HSE06's gap passes into these energies. This capture is at the level (+2/+1), 2.21 eV above the valence-band top and 2.99 eV below the conduction-band bottom. That isn't among the levels above, since the state at a charge of +1 misses being stable by 0.18 eV where it comes nearest. In that state, with one unpaired electron and 56% of the atoms' spin on one Se, its nearest Se (at first 1.63 Å away) moves about 0.25 Å outwards.", "At a charge of −3 and −4 at least one starting structure didn't settle, or rearranged the whole cell, and is left out.", "These further numbers aren't settled. States at a charge of −3 and −4 aren't counted, since the whole cell rearranged. If they are counted, then by r²SCAN+rVV10's own states, at +2, +1, 0, −1, −2, −3 and −4, (−2/−4) lies 1.57 eV below the conduction-band bottom, and the uncounted state at a charge of −3 misses being stable by 0.23 eV. A rearranged cell's energy may include the 0.13 eV that the perfect supercell gains too."]}, "run_times": {"this_property": ["Our DFT code, r²SCAN single point, 2 runs (12 atoms): 5 s (72 k-points) and 14 s (240 k-points) on 4 vCPUs.", "Our DFT code, r²SCAN single point with band energies, 3 runs (12 atoms): from 12 s (120 k-points, bands at 4 k-points) to 14 s (72 k-points, bands at 21 k-points) on 4 vCPUs, summing to 39 s.", "Our DFT code, HSE06 single point with band energies (12 atoms, 54 k-points, bands at 5 k-points): 38 s on 16 vCPUs (AMD EPYC).", "Our DFT code, r²SCAN DFPT Γ-point phonons, permittivity and Born charges with their ground state (12 atoms, 72 k-points, further k-points of its own for the field's response): 2.2 min on 4 vCPUs (Intel Xeon 6975P-C).", "pydefect, finite-size charge corrections, 21 runs: 1 to 3 s each on 4 vCPUs (AMD EPYC), summing to 52 s.", "Its runs, timed or not, include those on the perfect crystal, and any on an element, but not those behind its hull of competing phases."]}}